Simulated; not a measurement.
{"formula": "Ag2Zn7", "space_group": "Cmcm", "property": "electric field gradients and quadrupole couplings", "method": {"name": "r²SCAN", "program": "dft", "known_error": "In our tests on 74 crystals, 83 quadrupole couplings of various elements lay typically 10% from the measured ones, and within 25% four times in five, though small ones can be far off."}, "notes": ["The gradients are for atoms at rest. Vzz is the tensor's principal value of largest size. A coupling is the size of eQVzz/h, for the isotope's tabulated quadrupole moment Q (Stone, IAEA, INDC(NDS)-0833, 2021). A site's number counts its element's sites in the structure's order."], "caution": "Some of these results are doubtful; see the notes after them.", "values": {"sites": {"Ag": {"Vzz_1e21_V_per_m2": 1.11, "asymmetry": 0.86}, "Zn1": {"Vzz_1e21_V_per_m2": 1.86, "asymmetry": 0.31, "Vzz_axis": "along b", "isotope": "67Zn", "quadrupole_coupling_size_MHz": 5.49, "highest_NQR_line_MHz": 1.62}, "Zn2": {"Vzz_1e21_V_per_m2": 2.28, "asymmetry": 0.54, "Vzz_axis": "at 74° to its shortest bond (to Zn)", "isotope": "67Zn", "quadrupole_coupling_size_MHz": 6.73, "highest_NQR_line_MHz": 1.92}, "Zn3": {"Vzz_1e21_V_per_m2": 0.67, "asymmetry": 0.62, "Vzz_axis": "at 79° to its shortest bond (to Zn)", "isotope": "67Zn", "quadrupole_coupling_size_MHz": 1.98, "highest_NQR_line_MHz": 0.558}}}, "structure": {"cell": {"a": 8.423, "b": 4.831, "c": 13.016}, "sites": [["Ag", "8f", 0, 0.1768, 0.0884], ["Zn", "4c", 0, 0.8162, 0.25], ["Zn", "8g", 0.1781, 0.3479, 0.25], ["Zn", "16h", 0.1688, 0.3305, 0.5833]], "relaxed_in": "r²SCAN", "starting_structure": "a calculated one from the Open Quantum Materials Database"}, "ground_state": {"method": "r²SCAN", "program": "dft", "energy_above_hull_meV_per_atom": 0, "magnetic_order": "none"}, "notes_on_the_results": {"notes": ["At Zn3, a coarser mesh of k-points changes the gradient by 11%.", "At Ag, a coarser mesh of k-points may change the gradient by up to a quarter, or by 0.04 × 10²¹ V/m² where it is small.", "Where the asymmetry is near 1, Vzz's sign and axis say little.", "The remaining notes are on the crystal's structure and ground state.", "The crystal's relaxation moved far from the starting structure."]}, "run_times": {"this_property": ["r²SCAN single point with electric field gradients, 2 runs (18 atoms): 14 s (320 k-points) and 28 s (720 k-points) on 16 vCPUs (AMD EPYC)."]}}